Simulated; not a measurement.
{"formula": "CoAs3", "space_group": "Im-3", "property": "point defect", "of": {"defect": "P on As's site"}, "method": {"name": "r²SCAN supercell at one k-point, searched from several starting structures in PBEsol, corrected for its size, and set against HSE06's band edges", "program": "VASP 6.6.1, with our DFT code for the band edges and the permittivity, and pydefect 0.10.1 for the correction"}, "notes": ["Charges from +2 to −2 were calculated, in a supercell of 64 atoms whose images lie 11.6 Å apart. There, at one mean-value k-point, away from Γ, VASP relaxed 15 defect structures with PBEsol, and then, with r²SCAN, the best at each charge that the defect held. A relaxation stops, often at its first step in the second functional, once it is predicted to gain under 4 meV more in the first or 8 meV in the second, and that gain is counted. One that runs out of steps may have up to 50 meV left. The size correction (after Kumagai and Oba) uses a static permittivity of 24, from our DFT code's perturbation theory with r²SCAN. That functional gives this crystal a direct gap of only 0.18 eV, so the permittivity is a rough one, from a coarse k-mesh that avoids the points of high symmetry.", "An electron that might trap itself beside it wasn't sought. Only the nearest neighbours are listed, so longer bonds may be left out. HSE06 may make the gap of a non-magnetic compound of Co far too wide, as it does pyrite's by over 1 eV, so levels may lie nearer one edge or both than is given. The edges' error also passes into the formation energies of charged states, and of those with a shallow or localised carrier."], "caution": "The crystal's structure or ground state is in some doubt; see the notes after the results.", "values": {"host_band_gap_eV": 0.61, "stable_charges": [0], "transition_levels": [], "formation_energy_with_fermi_level_at_valence_band_top_eV": {"0": 0.16}, "formation_energy_with_fermi_level_in_mid_gap_eV": 0.16, "growth_for_these_energies": {"favours_the_defect": "most", "chemical_potentials_from_elements_at_0_K_eV": {"P": -0.49, "As": -0.19}, "in_equilibrium_with": ["solid CoP₃ from the Materials Project"]}}, "structure": {"cell": {"a": 8.2}, "sites": [["Co", "8c", 0.25, 0.25, 0.25], ["As", "24g", 0, 0.1507, 0.3417]], "relaxed_in": "r²SCAN", "starting_structure": "a measured one from the Crystallography Open Database"}, "ground_state": {"method": "r²SCAN", "program": "our DFT code", "energy_above_hull_meV_per_atom": 0, "magnetic_order": "none"}, "notes_on_the_results": {"notes": ["Aligned by the mean electrostatic potential, HSE06's valence-band top lies 0.06 eV below r²SCAN's, and its conduction-band bottom 0.41 eV above r²SCAN's, whose gap is 0.13 eV with the supercell's settings. Unless it is said below, a deep level stays put while those edges move, so its depth changes by that edge's shift.", "The defect is neutral at every Fermi level, with no level in the gap.", "At a charge of 0, it has 2 Co at 2.25 Å and 2 As at 2.42 to 2.53 Å, where As had 2 Co at 2.33 Å and 2 As at 2.47 to 2.60 Å.", "The remaining notes are on the crystal's structure and ground state.", "In r²SCAN, a gap as narrow as this crystal's is often half the real one, or less."], "on_the_method": {"known_error": "This sort of defect wasn't checked systematically, but donors' levels deeper than 0.1 eV were 0.4 eV from measured ones on average, and anion vacancies' 0.6 eV; formation energies were 0.5 eV off for Schottky and Frenkel pairs, nearly all in halides, and a like calculation of neutral oxygen vacancies was 0.8 eV off."}}, "run_times": {"this_property": ["Our DFT code, r²SCAN single point (16 atoms, 32 k-points): 14 s on 4 vCPUs (Intel Xeon Platinum 8175M).", "Our DFT code, HSE06 single point with band energies, 2 runs (16 atoms, 4×4×4 k-mesh): 55 s (bands at 2 k-points) and 2.3 min (bands at 1 k-point) on 16 vCPUs.", "Our DFT code, r²SCAN single point with band energies (16 atoms, 4×4×4 k-mesh, bands at 4 k-points): 8 s on 4 vCPUs (Intel Xeon 6975P-C).", "Our DFT code, r²SCAN DFPT permittivity and Born charges with their ground state (16 atoms, 3×3×3 k-mesh): 26 min on 4 vCPUs (Intel Xeon 6975P-C).", "Our DFT code, r²SCAN DFPT Γ-point phonons with their ground state (16 atoms, 3×3×3 k-mesh): 93 min on 4 vCPUs (Intel Xeon Platinum 8124M).", "pydefect, finite-size charge corrections, 12 runs: 2 to 3 s each on 4 vCPUs, summing to 26 s.", "Its runs, timed or not, include those on the perfect crystal, and any on an element, but not those behind its hull of competing phases."]}}